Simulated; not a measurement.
{"series": "Crystals of Hf with 2 ligands bound by 1 N and 1 O, 2 ligands bound by 1 O", "what_changes": "the ligands, or the crystal's form", "about": "These values are gathered from the members' own records, and the series may have further members that aren't given here. A pair of members is compared in the methods that have both. The methods disagree on it if two put it in opposite orders, each by more than any stated margin, and it's otherwise too close to tell if one is within that margin. Signs are counted likewise. A percentage is null where the mean size is within the margin. Agreement between methods doesn't show that they're right.", "quantities": [{"quantity": "the static energy of sublimation, in kJ/mol", "methods_and_checks": ["Plane-wave PAW DFT in VASP 6.6.1, at 520 eV, without spin–orbit coupling. rev-vdW-DF2 relaxed the crystal, with its cell and in its starting symmetry unless a mode at Γ proved clearly unstable, and the free molecule. r²SCAN-D4, r²SCAN+rVV10 and, in all but the dearest crystals, PBE0-D4 are single points on those structures. The compound is taken to stay this crystal and to evaporate whole: melting, other crystal forms, the loss of a ligand and decomposition weren't calculated, so a value doesn't show that it can be sublimed. In a check against measurements, rev-vdW-DF2 met our marks for enthalpies and temperatures, but missed our mark for changes between like compounds. They're mostly halides, carbonyls, cyclopentadienyls and β-diketonates, with no amide or alkoxide. Some vibrations, single points and gases' shapes were redone after its first scores. On 69 measured crystals the enthalpy's mean error was 13% in rev-vdW-DF2, 13% in r²SCAN-D4, 19% in r²SCAN+rVV10 and 11% in PBE0-D4, with biases of +8%, +3%, +17% and +3%. Part of that is the measurements', as two of one compound differ by 13% on average, in the 39 that have several. In rev-vdW-DF2 the change between 92 like pairs was off by 14 kJ/mol (81% of its mean size), with the right sign in 40 of the 53 changes of 10 kJ/mol or more. On 29, the kelvins at which a measured pressure is reached were off by 8%, 12%, 8% and 12%, in that order of methods, and the pressures by a mean 1.0, 1.6, 1.0 and 1.7 powers of ten. For the 16 metal-organics, hypothetical packings included, log10 of the calculated pressure over the measured one averaged +1.2, +1.9, +0.1 and +2.4, and 9 M(acac)3's entropies of sublimation were 12 to 20% too high, which r²SCAN+rVV10's high enthalpies offset. Hypothetical packings were off by 24% in 25 enthalpies and 15% in 6 temperatures, in rev-vdW-DF2. The worst temperature, ZrBr4's, was off by -44%."], "members": [{"member": "Hf(C6H6NO)2(OiPr)2 (C6H6NO is Cc1cccc([O-])n1; OiPr is CC(C)[O-]) in P2_1/c, hypothetical, packed as its analogue in COD 7035132", "rev-vdW-DF2": 133.8, "r²SCAN-D4": 122.1, "r²SCAN+rVV10": 139.7, "PBE0-D4": 120.1}, {"member": "Hf(C6H6NO)2(OtBu)2 (C6H6NO is [O-]Cc1ccccn1; OtBu is CC(C)(C)[O-]) in P2_1/c, hypothetical, packed as its analogue in COD 4307347", "rev-vdW-DF2": 155.9, "r²SCAN-D4": 144.3, "r²SCAN+rVV10": 163.5, "PBE0-D4": 141.5}, {"member": "Hf(C8H14NO2)2(OtBu)2 (C8H14NO2 is CC1(C)COC(C(C)(C)[O-])=N1; OtBu is CC(C)(C)[O-]) in P2_1/c, COD 7203707", "rev-vdW-DF2": 136.7, "r²SCAN-D4": 120.1, "r²SCAN+rVV10": 143.6, "PBE0-D4": 113.2}], "agreement": {"margin": 2.0, "all methods": {"on_each_member's_sign": {"agree": 3, "disagree": 0}, "on_each_pair's_order": {"agree": 2, "disagree": 1}}, "r²SCAN-D4 against rev-vdW-DF2": {"on_each_member's_sign": {"agree": 3, "disagree": 0}, "on_each_pair's_order": {"agree": 2, "disagree": 0, "too_close_to_tell": 1}, "mean_difference": -13.3, "mean_absolute_difference_as_percent_of_the_mean_size": 9.4, "mean_absolute_difference_in_changes_between_members_as_percent_of_their_mean_size": 22.6}, "r²SCAN+rVV10 against rev-vdW-DF2": {"on_each_member's_sign": {"agree": 3, "disagree": 0}, "on_each_pair's_order": {"agree": 3, "disagree": 0}, "mean_difference": 6.8, "mean_absolute_difference_as_percent_of_the_mean_size": 4.8, "mean_absolute_difference_in_changes_between_members_as_percent_of_their_mean_size": 7.7}, "PBE0-D4 against rev-vdW-DF2": {"on_each_member's_sign": {"agree": 3, "disagree": 0}, "on_each_pair's_order": {"agree": 2, "disagree": 1}, "mean_difference": -17.2, "mean_absolute_difference_as_percent_of_the_mean_size": 12.1, "mean_absolute_difference_in_changes_between_members_as_percent_of_their_mean_size": 44.3}}}]}